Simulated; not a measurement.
{"formula": "Y7InSe5", "space_group": "Cmcm", "property": "relaxed structure and formation energy", "method": {"name": "r²SCAN+rVV10", "program": "dft"}, "notes": ["A learned potential took the relaxation's first steps, and DFT finished it. No distortion of lower symmetry was looked for, except any that an order of spins or orbitals brings, so the crystal may be unstable against one.", "The hull is built from a list of measured and predicted phases of these elements, in the same method. Most of those were relaxed by a learned potential and then loosely by DFT, which in a few left the potential's cell as it was.", "In our tests the cohesive energies of 22 transition metals missed by 0.4 eV per atom on average, and a compound carries its elements' errors in proportion.", "The states at the Fermi level are averaged over about 0.1 eV.", "A label such as Y1 counts that element's sites, in the structure's order.", "The formation energy is relative to hcp Y (ferromagnetic in r²SCAN+rVV10, unlike the real metal; the moments lower that metal by about 40 meV per Y atom), fcc In and trigonal Se.", "Our list of phases has no other structure of this formula, so none was compared."], "structure": {"cell": {"a": 4.037, "b": 13.481, "c": 24.135}, "sites": [["Y", "4c", 0, 0.4805, 0.25], ["Y", "8f", 0, 0.0979, 0.6166], ["Y", "8f", 0, 0.1804, 0.1764], ["Y", "8f", 0, 0.3609, 0.5358], ["In", "4c", 0, 0.8059, 0.25], ["Se", "4a", 0, 0, 0], ["Se", "8f", 0, 0.2746, 0.0714], ["Se", "8f", 0, 0.4542, 0.6394]], "relaxed_in": "r²SCAN+rVV10", "before_relaxation": {"source": "a calculated one from the Alexandria database", "space_group": "Cmcm", "cell": {"a": 4.065, "b": 13.548, "c": 24.315}, "sites": [["Y", "4c", 0, 0.4812, 0.25], ["Y", "8f", 0, 0.0957, 0.6157], ["Y", "8f", 0, 0.1812, 0.1767], ["Y", "8f", 0, 0.3617, 0.5355], ["In", "4c", 0, 0.8065, 0.25], ["Se", "4a", 0, 0, 0], ["Se", "8f", 0, 0.2746, 0.0717], ["Se", "8f", 0, 0.4527, 0.6399]]}}, "values": {"formation_energy_eV_per_atom": -1.701, "energy_above_hull_meV_per_atom": 0, "cohesive_energy_eV_per_atom": 5.28, "band_gap_eV": 0.0, "states_at_fermi_level_per_eV_per_atom": 0.57, "unenhanced_sommerfeld_coefficient_mJ_per_K2_per_mol_of_atoms": 1.34, "density_g_per_cm3": 5.72, "volume_Å3_per_atom": 25.26, "magnetic_order": "none", "dimensions_of_bonding": 3, "is_polar": false, "nearest_neighbours_Å": {"Y–Se": 2.8, "Y–In": 3.1}, "neighbours": {"Y1": "2 Se at 2.81 Å (144° apart) and 2 In at 3.10 Å", "Y2": "5 Se (2 at 2.85, 2 at 2.87 and 1 at 3.11 Å) and 1 In at 3.47 Å", "Y3": "3 Se (1 at 2.84 and 2 at 2.86 Å), 2 In at 3.18 Å and 1 Y at 3.55 Å", "Y4": "6 Se at 2.80 to 2.89 Å [YSe₆ octahedron]", "In": "8 Y (2 at 3.10, 4 at 3.18 and 2 at 3.47 Å)", "Se1": "6 Y (4 at 2.89 and 2 at 3.11 Å)", "Se2 and Se3": "6 Y at 2.80 to 2.87 Å"}, "lowest_mixture_of_other_formulas": [{"formula": "Y6InSe4", "space_group": "Cmcm", "share_of_atoms": 0.846, "formation_energy_eV_per_atom": -1.638, "structure_is_from": "Alexandria"}, {"formula": "YSe", "space_group": "Fm-3m", "share_of_atoms": 0.154, "formation_energy_eV_per_atom": -2.041, "structure_is_from": "the Materials Project"}], "energy_above_that_mixture_meV_per_atom": 0}, "notes_on_the_results": {"notes": ["Through its 2 to 6 Se, each Y shares edges with 0 to 12 Y, and corners with 6 to 10 Y (Y–Se–Y 84 to 180°). That count leaves out In.", "The relaxed crystal is itself among the listed phases, one from Alexandria.", "Weak moments appear on a coarse mesh of k-points, but not on the finest."], "on_the_method": {"known_error": "On compounds with a large volume per atom in our tests, it missed measured formation enthalpies by 0.06 eV per atom and volumes by 1.7% on average. Its competing phases and elements may have used any of our builds. Put on one zero, their energies agreed within 0.13 meV per atom in nine of ten, but about one magnetic run in fifty ended in another state."}}, "run_times": {"relaxation_and_ground_state": ["The learned potential PET-MAD, first guess at the structure, which DFT may not use (26 atoms): 13 s on 4 vCPUs (Intel Xeon).", "r²SCAN+rVV10 single point, 13 runs: from 15 s (26 atoms, 48 k-points, spin-polarised, light settings) to 2.5 min (26 atoms, 160 k-points, spin-polarised) on 16 vCPUs, summing to 9.4 min.", "r²SCAN+rVV10 relaxation (26 atoms, 54 k-points, spin-polarised, 6 steps): 1.9 min on 16 vCPUs (AMD EPYC).", "r²SCAN+rVV10 single point with band energies (26 atoms, 80 k-points, bands at 90 k-points): 69 s on 16 vCPUs (AMD EPYC).", "Together these used 3.3 vCPU-hours."]}}